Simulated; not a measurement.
{"formula": "TiWN2", "space_group": "P4/mmm", "property": "surface energy and work function", "of": {"face": "(0 0 1)", "terminations": ["TiN, with WN at 2.14 Å beneath it as cut", "WN, with TiN at 2.14 Å beneath it as cut"]}, "method": {"name": "r²SCAN on a slab", "program": "dft", "known_error": "In our r²SCAN tests, work functions were 0.2 eV too low on average and up to 0.7 (37 faces of 16 crystals), and five elements' mean surface energies within 21% of measurement; compounds' are untested."}, "notes": ["The surface stress is rough: in our test on one face of a metal, it went from 0.8 to 1.9 N/m with the mesh and the thickness.", "The cut breaks 43.7 Ti–W (3.02 Å), 10.9 Ti–N (2.14 Å) and 10.9 W–N (2.14 Å) bonds per nm², for the two new faces together.", "The slab's two sides differ, so its energy and stress are their means, and any pair of numbers is in the order of the terminations.", "The slab is bare and stoichiometric. A learned potential (PET-OMat) chose its cut and starting positions, from which r²SCAN relaxed it, with its middle held. A reconstruction may have been missed, and no other thickness was tried.", "The values leave out spin–orbit coupling."], "caution": "Some of these results are doubtful; see the notes after them.", "values": {"mean_surface_energy_J_per_m2": null, "work_function_eV": [3.1, 3.46], "mean_tensile_surface_stress_averaged_over_directions_N_per_m": 8.4, "outer_atoms_move_out_from_slab_middle_A": [{"Ti": -0.11, "N": 0.14}, {"W": -0.15, "N": 0.27}]}, "structure": {"cell": {"a": 3.027, "c": 4.275}, "sites": [["Ti", "1a", 0, 0, 0], ["W", "1d", 0.5, 0.5, 0.5], ["N", "1b", 0, 0, 0.5], ["N", "1c", 0.5, 0.5, 0]], "relaxed_in": "r²SCAN", "starting_structure": "an ordered model of a disordered alloy, made by putting other elements into a structure from the Materials Project or the Crystallography Open Database and relaxing it with the learned potential PET-OMat", "slab": {"atoms": 16, "thickness_A": 17.1, "surface_cell": {"a": 3.03, "b": 3.03, "gamma": 90.0}}}, "ground_state": {"method": "r²SCAN", "program": "dft", "energy_above_hull_meV_per_atom": 317, "magnetic_order": "none"}, "notes_on_the_results": {"notes": ["Relaxed in a learned potential, the crystal would itself distort in this face's cell. That may have lowered the surface energy by up to 0.42 J/m², so it isn't given as a value. The slab's free planes may have distorted too, so its other values are less sure."]}, "run_times": {"this_property": ["The learned potential PET-OMat, first guess at the structure, which DFT may not use (4 atoms): 7 s on 4 vCPUs (Intel Xeon).", "The learned potential PET-OMat, screening and relaxations of candidate slabs, 3 runs (at most 112 atoms): from 44 s (1 face) to 2.2 min (12 faces) on 16 vCPUs, summing to 3.8 min.", "r²SCAN relaxation in a fixed cell, 3 runs (cell with vacuum, 6 steps): from 10 s (16 atoms, 144 k-points) to 34 s (40 atoms, 54 k-points) on 16 vCPUs (AMD EPYC), summing to 71 s.", "r²SCAN single point, 3 runs: from 9 s (8 atoms, 2,574 k-points) to 22 s (40 atoms, 117 k-points, cell with vacuum) on 16 vCPUs (AMD EPYC), summing to 49 s.", "r²SCAN single point, 3 runs: from 8 s (4 atoms, 5,184 k-points) to 21 s (4 atoms, 5,239 k-points) on 4 vCPUs (AMD EPYC), summing to 47 s.", "Together these used 96 vCPU-minutes.", "These runs were for 3 cuts of its faces together."]}}